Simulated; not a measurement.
{"material": "amorphous SiO₂/largely crystalline HfO₂ with an oxide layer of Li", "family": "dipole layers between amorphous silica and largely crystalline hafnia", "design": {"dopant": "Li", "codopant": null, "share": 50}, "added_cations_1e14_per_cm2": {"Li": 7.26}, "method": "Learned potentials made this structure. NEP89 quenched the two films, and PET-MAD relaxed them, and then, with every mass set to 25 u, melted the middle of the stack at 5000 K, held it at 3200 K for 4.5 ps, cooled it to 1400 K in 9 ps and then to 100 K, and relaxed it. r²SCAN at 500 eV (PAW, Γ point, dipole correction) then relaxed it for up to 12 steps, towards 0.12 eV/Å. Atoms tagged 0 stayed where the potentials put them, and those tagged 2 moved as one body. The undoped stacks' and crystalline oxides' values were calculated beforehand in the DFT code, with the same PAW files. A threshold shift is the vacuum step of a blank, which is the same stack with a layer of HfO₂, less this stack's.", "check_against_measurements": "This method missed its check: for six elements, differences between mean shifts were 0.32 V off, where 0.25 was allowed and predicting no change gives 0.44. That supports a large change's direction, and not its size. The other quantities are unchecked. No measured shift was compared for Li.", "limits": "There is no silicon channel, gate metal or fixed charge, and the layer was put at the interface by hand. The potentials have no explicit long-range electrostatics. PET-MAD's energies favour large dipoles more than r²SCAN's do, so it probably exaggerates differences between layers. The slab's free faces can set its gap. The melt's height is fixed by an assumed volume for each oxide, which the added thickness mostly repeats.", "note": "This is one small glass. Its step scatters from glass to glass by 0.6 to 1.2 V, depending on the layer, so only the mean of many is a prediction. A state's shares are as the DFT code divides it among the atoms, and another division would give other shares.", "zero_of_the_shifts": "The blank only adds HfO₂ to HfO₂, which should shift nothing, yet its vacuum step lies 0.26 ± 0.05 V from that of the stack with no layer, for an unknown cause. So the zero of these shifts is unsure by about that much, and those from the blank were mostly more negative than the measured ones.", "threshold_shift_of_all_cells_V": {"mean": -0.852, "standard_error": 0.079, "cells": 126, "mean_from_the_stack_with_no_layer": -0.586}, "r2SCAN": {"vacuum_step_hafnia_less_silica_eV": -1.797, "slab_gap_eV": 3.362, "highest_filled_state_shares": {"O": 0.93, "Si": 0.03, "Hf": 0.0, "Li": 0.03}, "lowest_empty_state_shares": {"O": 0.44, "Si": 0.0, "Hf": 0.56, "Li": 0.0}, "threshold_shift_V": 0.204, "largest_force_left_eV_per_angstrom": 0.083, "dopants": {"Li": {"effective_coordination_number": 2.82, "oxygen_bond_angstrom": 1.959, "share_of_its_oxygens_on_Si": 0.87, "share_of_its_oxygens_on_Hf": 0.47}}, "Si_O_Si_bridges": 40, "oxygens_on_one_Si": 16, "O_O_bonds": 0}, "structure_from_the_learned_potentials": {"cell_angstrom": [10.5, 10.5, 27.0], "elements": "O O O Si O Si O Si O O O Si Si O Si O Si O O Si O O O Si Si O O O Si Si O Si O Si O Si O Si O Si O O Si O Si O O O O Si O O O O O O O O O O Si O Si O Si O O O O O Si O O O O O Hf O Hf Hf Hf Hf O O O O Hf O O Hf O O Hf O O Hf O O Hf O O O Hf O O O O Hf O Hf Hf O O O Hf O Hf O Hf O Hf O O Hf O O O O O O O O O O Hf Hf O Hf O Hf O O Hf O Li Li Li Li Li O Li O O Li Li O", "tags": "000101100101110000010110110111000110101010011011010010101100001101010001111121112211212122222212221121112121221222111212111222212112112122122112111111111111", "positions_angstrom": [[5.747, 2.725, 7.403], [1.735, 3.892, 5.434], [0.318, 4.396, 7.581], [6.289, 2.892, 8.908], [6.294, 5.914, 7.263], [3.662, 3.196, 12.942], [2.635, 4.765, 9.265], [0.259, 4.372, 5.953], [9.318, 0.576, 5.172], [1.998, 5.655, 13.393], [5.131, 6.697, 5.167], [9.715, 10.071, 10.558], [0.983, 5.017, 9.037], [9.141, 1.592, 14.099], [8.843, 1.992, 5.833], [10.344, 5.91, 5.55], [7.461, 5.685, 8.365], [9.013, 8.357, 5.812], [1.593, 8.544, 7.536], [6.65, 10.384, 10.272], [6.5, 4.325, 5.212], [5.712, 9.254, 9.467], [10.022, 10.445, 12.087], [5.953, 2.95, 5.814], [1.455, 8.179, 9.108], [7.09, 6.743, 12.341], [3.918, 0.04, 8.399], [0.108, 4.538, 10.306], [1.041, 6.88, 13.892], [4.264, 8.979, 8.759], [9.634, 3.344, 5.343], [9.035, 6.769, 6.014], [1.346, 0.962, 8.205], [9.965, 0.186, 13.672], [4.96, 3.399, 9.673], [6.416, 5.857, 5.633], [0.335, 9.017, 9.989], [2.049, 9.017, 6.054], [6.747, 1.435, 9.568], [10.226, 0.905, 8.236], [7.334, 6.366, 9.812], [4.352, 7.884, 7.506], [3.193, 3.701, 6.162], [0.937, 6.658, 9.094], [6.602, 5.711, 11.201], [0.735, 9.336, 5.196], [2.988, 8.434, 9.669], [7.19, 4.22, 11.396], [9.304, 1.963, 7.402], [3.933, 4.52, 10.258], [8.743, 6.346, 7.587], [9.842, 10.011, 7.509], [1.805, 8.318, 13.86], [4.4, 3.028, 5.249], [8.17, 9.636, 10.272], [3.531, 5.275, 6.643], [4.967, 5.705, 10.742], [4.533, 1.982, 12.524], [7.236, 1.981, 5.498], [2.794, 10.474, 6.161], [9.833, 9.723, 5.909], [7.792, 6.409, 5.059], [7.765, 1.869, 14.953], [3.158, 3.974, 11.574], [3.943, 6.858, 6.269], [9.841, 1.0, 9.784], [7.516, 4.09, 8.682], [10.147, 6.786, 13.134], [2.828, 7.73, 5.456], [3.059, 2.506, 7.284], [2.815, 0.906, 7.514], [6.27, 10.354, 11.81], [0.511, 9.061, 16.417], [7.439, 0.524, 15.893], [9.114, 9.472, 14.287], [3.492, 8.21, 16.372], [0.433, 5.486, 21.511], [4.431, 4.318, 13.952], [7.615, 1.7, 17.807], [0.74, 10.134, 18.116], [2.184, 8.15, 20.406], [7.431, 5.486, 21.511], [0.913, 3.64, 15.956], [7.044, 8.403, 16.338], [7.433, 6.739, 19.927], [2.163, 2.828, 18.353], [9.182, 8.15, 20.409], [9.388, 0.294, 17.601], [7.43, 4.015, 20.123], [5.679, 2.899, 20.413], [0.431, 9.265, 20.123], [9.18, 4.338, 21.938], [7.433, 0.234, 21.517], [7.43, 1.488, 19.935], [7.746, 2.95, 16.201], [0.432, 0.233, 21.517], [5.686, 9.587, 21.938], [2.182, 4.336, 21.94], [0.447, 3.945, 17.82], [9.234, 2.815, 18.349], [7.434, 9.267, 20.12], [5.464, 7.653, 18.12], [7.68, 6.66, 17.479], [5.816, 2.678, 18.276], [5.677, 1.531, 21.889], [1.152, 6.426, 15.518], [2.18, 6.779, 21.878], [0.315, 7.003, 17.361], [5.682, 6.781, 21.881], [3.93, 5.486, 21.509], [5.652, 3.932, 15.537], [3.928, 4.013, 20.121], [9.18, 9.585, 21.941], [9.183, 1.529, 21.889], [2.464, 4.68, 15.118], [9.52, 5.482, 17.822], [2.334, 9.634, 15.201], [2.179, 1.526, 21.892], [8.847, 9.286, 16.232], [5.679, 4.34, 21.935], [3.894, 1.73, 17.769], [4.008, 5.385, 16.334], [6.7, 5.406, 16.435], [2.18, 2.896, 20.416], [0.431, 6.738, 19.926], [3.932, 6.739, 19.925], [2.184, 9.584, 21.936], [4.184, 2.746, 16.132], [9.184, 6.779, 21.883], [9.282, 8.22, 18.285], [0.928, 0.413, 14.339], [0.432, 1.486, 19.934], [1.899, 8.206, 18.356], [2.287, 3.049, 13.801], [9.18, 2.898, 20.414], [3.598, 6.738, 17.738], [3.929, 1.487, 19.934], [5.684, 8.15, 20.406], [1.77, 5.577, 17.865], [3.934, 0.233, 21.516], [3.936, 9.266, 20.122], [5.281, 0.207, 17.717], [5.246, 9.241, 16.485], [0.432, 4.013, 20.124], [8.53, 6.929, 14.014], [0.928, 2.246, 14.715], [6.929, 8.562, 12.091], [9.421, 6.311, 11.509], [6.305, 2.696, 12.233], [2.334, 0.368, 17.161], [5.048, 0.394, 13.142], [4.266, 10.111, 14.894], [9.099, 7.204, 16.029], [8.813, 3.787, 10.35], [1.35, 4.519, 11.93], [6.587, 2.567, 14.129]]}, "structure_after_r2SCAN": {"cell_angstrom": [10.5, 10.5, 27.0], "elements": "O O O Si O Si O Si O O O Si Si O Si O Si O O Si O O O Si Si O O O Si Si O Si O Si O Si O Si O Si O O Si O Si O O O O Si O O O O O O O O O O Si O Si O Si O O O O O Si O O O O O Hf O Hf Hf Hf Hf O O O O Hf O O Hf O O Hf O O Hf O O Hf O O O Hf O O O O Hf O Hf Hf O O O Hf O Hf O Hf O Hf O O Hf O O O O O O O O O O Hf Hf O Hf O Hf O O Hf O Li Li Li Li Li O Li O O Li Li O", "tags": "000101100101110000010110110111000110101010011011010010101100001101010001111121112211212122222212221121112121221222111212111222212112112122122112111111111111", "positions_angstrom": [[5.747, 2.725, 7.403], [1.735, 3.892, 5.434], [0.318, 4.396, 7.581], [6.273, 2.896, 8.914], [6.294, 5.914, 7.263], [3.24, 2.798, 12.649], [2.585, 4.759, 9.15], [0.259, 4.372, 5.953], [9.318, 0.576, 5.172], [1.748, 5.28, 13.234], [5.131, 6.697, 5.167], [9.63, 9.995, 10.445], [0.954, 4.995, 9.0], [8.538, 1.106, 13.928], [8.843, 1.992, 5.833], [10.344, 5.91, 5.55], [7.461, 5.685, 8.365], [9.013, 8.357, 5.812], [1.593, 8.544, 7.536], [6.626, 10.344, 10.24], [6.5, 4.325, 5.212], [5.656, 9.231, 9.488], [9.817, 10.229, 12.007], [5.953, 2.95, 5.814], [1.438, 8.156, 9.095], [6.738, 6.674, 12.356], [3.918, 0.04, 8.399], [0.032, 4.491, 10.224], [0.684, 6.433, 13.646], [4.229, 8.971, 8.759], [9.634, 3.344, 5.343], [9.035, 6.769, 6.014], [1.346, 0.962, 8.205], [9.46, -0.232, 13.554], [4.889, 3.343, 9.618], [6.416, 5.857, 5.633], [0.293, 8.979, 9.932], [2.049, 9.017, 6.054], [6.704, 1.432, 9.585], [10.226, 0.905, 8.236], [7.293, 6.319, 9.834], [4.352, 7.884, 7.506], [3.193, 3.701, 6.162], [0.864, 6.645, 9.15], [6.433, 5.65, 11.169], [0.735, 9.336, 5.196], [2.956, 8.414, 9.664], [6.959, 4.127, 11.356], [9.304, 1.963, 7.402], [3.84, 4.456, 10.169], [8.743, 6.346, 7.587], [9.842, 10.011, 7.509], [1.351, 7.91, 13.644], [4.4, 3.028, 5.249], [8.109, 9.601, 10.069], [3.531, 5.275, 6.643], [4.825, 5.667, 10.635], [4.004, 1.556, 12.117], [7.236, 1.981, 5.498], [2.794, 10.474, 6.161], [9.833, 9.723, 5.909], [7.792, 6.409, 5.059], [7.105, 1.243, 14.696], [2.998, 3.83, 11.398], [3.943, 6.858, 6.269], [9.838, 0.97, 9.784], [7.516, 4.09, 8.682], [9.86, 6.321, 12.781], [2.828, 7.73, 5.456], [3.059, 2.506, 7.284], [2.815, 0.906, 7.514], [6.322, 10.371, 11.802], [-0.125, 8.464, 16.155], [6.812, -0.142, 15.573], [8.566, 8.979, 13.939], [2.921, 7.674, 16.131], [-0.239, 4.829, 21.214], [3.963, 3.732, 13.845], [6.925, 0.99, 17.53], [0.032, 9.491, 17.87], [1.512, 7.493, 20.109], [6.76, 4.83, 21.214], [0.318, 3.097, 15.621], [6.452, 7.769, 16.104], [6.761, 6.082, 19.63], [1.49, 2.181, 18.063], [8.51, 7.493, 20.112], [8.671, -0.38, 17.346], [6.758, 3.358, 19.826], [5.007, 2.242, 20.116], [-0.241, 8.608, 19.826], [8.509, 3.682, 21.641], [6.762, -0.423, 21.22], [6.758, 0.831, 19.638], [7.04, 2.287, 15.973], [-0.24, -0.424, 21.22], [5.015, 8.93, 21.641], [1.51, 3.68, 21.644], [-0.199, 3.301, 17.488], [8.571, 2.152, 18.052], [6.763, 8.61, 19.823], [4.796, 7.121, 17.897], [7.122, 6.027, 17.186], [5.117, 2.151, 17.903], [5.005, 0.874, 21.592], [0.646, 5.916, 15.254], [1.508, 6.122, 21.582], [-0.292, 6.377, 17.047], [5.01, 6.125, 21.584], [3.259, 4.829, 21.212], [5.025, 3.248, 15.5], [3.257, 3.356, 19.824], [8.508, 8.928, 21.644], [8.512, 0.872, 21.592], [1.96, 4.12, 14.898], [8.895, 4.853, 17.488], [1.809, 9.156, 15.053], [1.507, 0.87, 21.595], [8.242, 8.651, 15.888], [5.007, 3.684, 21.638], [3.22, 1.115, 17.481], [3.456, 4.783, 16.18], [6.09, 4.775, 16.225], [1.508, 2.239, 20.119], [-0.24, 6.081, 19.629], [3.26, 6.082, 19.629], [1.512, 8.927, 21.639], [3.314, 2.192, 15.864], [8.512, 6.123, 21.586], [8.665, 7.573, 17.994], [0.338, -0.018, 14.375], [-0.24, 0.829, 19.637], [1.248, 7.557, 18.065], [1.753, 2.68, 13.341], [8.508, 2.241, 20.118], [2.96, 6.18, 17.474], [3.257, 0.83, 19.637], [5.013, 7.493, 20.11], [1.124, 4.934, 17.565], [3.262, -0.423, 21.219], [3.265, 8.609, 19.826], [4.82, -0.32, 17.498], [4.698, 8.674, 16.292], [-0.24, 3.356, 19.827], [8.166, 6.303, 13.572], [0.425, 1.836, 14.285], [6.96, 8.517, 12.322], [9.822, 6.251, 10.919], [5.908, 2.246, 11.943], [1.719, -0.303, 17.034], [4.782, 0.226, 13.012], [3.713, 9.701, 14.807], [8.516, 6.594, 15.691], [8.67, 3.787, 10.405], [1.13, 4.165, 11.809], [5.867, 1.877, 13.924]]}, "run_times": ["melt and quench of 2 cells with the learned potential PET-MAD, 64 runs (156 atoms): 1,979 to 5,468 s each on 4 vCPUs (AMD EPYC, Intel Xeon).", "r²SCAN relaxation, 126 runs (156 atoms): 79 to 797 s each on 16 vCPUs (AMD EPYC, Intel Xeon).", "HSE06 single point, 4 runs (156 atoms): 360 to 636 s each on 16 vCPUs (AMD EPYC, Intel Xeon)."]}